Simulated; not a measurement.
{"formula": "As2Se3", "space_group": "C2/m", "property": "point defect", "of": {"defect": "interstitial H"}, "method": {"name": "HSE06 supercell at one k-point, with the atoms relaxed from where r²SCAN+rVV10 left them after a search in PBEsol, and corrected for its size, with r²SCAN+rVV10's changes of energy in a larger supercell of 100 atoms", "program": "VASP 6.6.1, with our DFT code for the band gap and the permittivities, and pydefect 0.10.1 for the correction", "known_error": "Hydrogen's levels were 0.09 eV from measured ones on average in eight semiconductors; those tests had no larger supercell and no relaxation in the hybrid."}, "notes": ["Charges from +1 to −1 were calculated, in a supercell of 50 atoms whose images lie 9.5 Å apart. There, at one mean-value k-point, away from Γ, VASP relaxed 28 defect structures with PBEsol, and then, with r²SCAN+rVV10, the best at each charge that the defect held. A relaxation stops, often at its first step in the second functional, once it is predicted to gain under 4 meV more in the first or 8 meV in the second, and that gain is counted. One that runs out of steps may have up to 50 meV left. The size correction (after Kumagai and Oba) uses a static permittivity of 13 to 99 by axis.", "Only its likeliest places were calculated, so a lower one may have been missed. Only the nearest neighbours are listed, so longer bonds may be left out.", "The remaining notes are on the crystal's structure and ground state.", "The measured crystal that matches it was made under high pressure, and may be only metastable at normal pressure.", "A real form can lie above another if it is made at high pressure or temperature. DFT can also misrank two forms, as r²SCAN puts rutile above anatase, and hcp Co above bcc."], "caution": "The crystal's structure or ground state is in some doubt; see the notes after the results.", "values": {"host_band_gap_eV": 1.01, "stable_charges": [1, -1], "transition_levels": [{"charges": "+1/-1", "above_valence_band_eV": 0.78, "below_conduction_band_eV": 0.22}]}, "structure": {"cell": {"a": 13.679, "b": 3.734, "c": 9.503, "beta": 94.74}, "sites": [["As", "4i", 0.1154, 0, 0.4328], ["As", "4i", 0.2955, 0, 0.8623], ["Se", "4i", 0.1309, 0, 0.9661], ["Se", "4i", 0.2728, 0, 0.3346], ["Se", "4i", 0.4665, 0, 0.7111]], "relaxed_in": "r²SCAN+rVV10", "starting_structure": "a measured one from the Crystallography Open Database"}, "ground_state": {"method": "r²SCAN+rVV10", "program": "our DFT code", "energy_above_hull_meV_per_atom": 14, "magnetic_order": "none"}, "notes_on_the_results": {"notes": ["VASP then relaxed the perfect cell and three of the defect's structures in HSE06, on the same lattice but without dispersion forces. The perfect cell's atoms moved by up to 0.03 Å, which gained 0.11 eV, and the defect's structures were given the same moves beforehand. The valence-band top is the perfect cell's highest level, moved by r²SCAN's step from its k-point to the true top. The gap of 1.01 eV is HSE06's by our DFT code on r²SCAN's structure, less the 0.05 eV by which relaxing narrowed it at the cell's k-point.", "With r²SCAN+rVV10, VASP also relaxed the states that are stable or nearly so in a larger supercell, of 100 atoms whose images lie 13.7 Å apart, and corrected them likewise. That changed their energies by −0.02 eV at +1, −0.05 eV at 0 and +0.02 eV at −1. HSE06 wasn't run in that cell, and its energies at those charges are given the same changes.", "As the Fermi level rises through the gap, the defect's charge goes from +1 to −1. (+1/−1) lies 0.78 eV above the valence-band top and 0.22 eV below the conduction-band bottom. It takes more than one electron at once (negative U), and there the charge 0 lies 0.22 eV higher by a hydrogen-like estimate.", "Counting from the valence-band top, the study from r²SCAN+rVV10's energies, in HSE06's gap of 1.06 eV on r²SCAN's structure, has (+1/−1) at 0.70 eV.", "At a charge of +1, it has 1 Se at 1.50 Å. At a charge of −1, it has 1 As at 1.55 Å.", "The defect's own relaxation in HSE06 gained 0.04 eV at +1, 0.04 eV at 0 and 0.06 eV at −1.", "From H₂ gas at 1000 K and 1 bar, whatever else that would form, H⁺ costs 0.74 eV with the Fermi level at the valence-band top.", "The remaining notes are on the crystal's structure and ground state.", "The crystal lies 14 meV per atom above another structure of this formula, a measured one (COD 9011471) in space group P2_1/c, whose strongest bonds, judged by their lengths, form layers.", "At its size, the gap in r²SCAN+rVV10 is typically 20 to 40% too narrow, by our tests, and can be under half the real one."]}, "run_times": {"this_property": ["Our DFT code, r²SCAN single point, 2 runs (10 atoms): 6 s (40 k-points) and 14 s (160 k-points) on 4 vCPUs (AMD EPYC).", "Our DFT code, r²SCAN single point with band energies, 2 runs (10 atoms, 108 k-points): 7 s (bands at 67 k-points) and 11 s (bands at 157 k-points) on 16 vCPUs (AMD EPYC).", "Our DFT code, r²SCAN single point with band energies, 5 runs (10 atoms): from 9 s (108 k-points, bands at 10 k-points) to 18 s (108 k-points, bands at 55 k-points) on 4 vCPUs (AMD EPYC), summing to 65 s.", "Our DFT code, HSE06 single point with band energies (10 atoms, 81 k-points, bands at 13 k-points): 4.7 min on 16 vCPUs (AMD EPYC).", "Our DFT code, r²SCAN DFPT Γ-point phonons, permittivity and Born charges with their ground state (10 atoms, 108 k-points, 450-point k-mesh for the density and further k-points of its own for the field's response): 3.0 min on 16 vCPUs (AMD EPYC).", "pydefect, finite-size charge corrections, 31 runs: 2 to 4 s each on 4 vCPUs, summing to 82 s.", "Its runs, timed or not, include those on the perfect crystal, and the semilocal search for the defect's structures."]}}